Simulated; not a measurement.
{"formula": "La2Si2O7", "space_group": "P-1", "property": "point defect", "of": {"defect": "interstitial H"}, "method": {"name": "DD-RSH-CAM supercell at one k-point, with the atoms relaxed from where r²SCAN left them after a search in PBEsol, and corrected for its size, with r²SCAN's changes of energy in a larger supercell of 176 atoms", "program": "VASP 6.6.1, with our DFT code for the band gap and the permittivities, and pydefect 0.10.1 for the correction", "known_error": "Hydrogen's levels were 0.13 eV from measured ones on average in eight semiconductors, though in wide gaps it came out deep where a shallow state is also seen; those tests had no larger supercell and no relaxation in the hybrid."}, "notes": ["Charges from +1 to −1 were calculated, in a supercell of 88 atoms whose images lie 9.6 Å apart. There, at one mean-value k-point, away from Γ, VASP relaxed 43 defect structures with PBEsol, and then, with r²SCAN, the best at each charge that the defect held. A relaxation stops, often at its first step in the second functional, once it is predicted to gain under 4 meV more in the first or 8 meV in the second, and that gain is counted. One that runs out of steps may have up to 50 meV left. The size correction (after Kumagai and Oba) uses a static permittivity of 12.8 to 15.3 by axis.", "VASP then relaxed the perfect cell and three of the defect's structures in DD-RSH-CAM, on the same lattice. The perfect cell's atoms moved by up to 0.10 Å, which gained 0.44 eV, and the defect's structures were given the same moves beforehand. The valence-band top is the perfect cell's highest level, moved by r²SCAN's step from its k-point to the true top, and the gap of 8.5 eV is DD-RSH-CAM's by our DFT code. DD-RSH-CAM's share of exact exchange falls from 100% at short range to 29% at long range, which is the inverse of the crystal's electronic permittivity, and is half way between at 0.3 Å.", "Only its likeliest places were calculated, so a lower one may have been missed. Only the nearest neighbours are listed, so longer bonds may be left out.", "In our tests on nine oxides of Zn, Cd or main-group metals, DD-RSH-CAM's gap was always wider than the measured one, by 0.7 eV on average. So this gap may be too wide, and levels may lie nearer one edge or both than is given.", "The remaining notes are on the crystal's structure and ground state.", "The gap in r²SCAN is typically 20 to 30% too narrow, by our tests."], "caution": "Some of these results are doubtful; see the notes after them.", "structure": {"cell": {"a": 6.82, "b": 6.875, "c": 12.517, "alpha": 82.84, "beta": 88.3, "gamma": 88.88}, "sites": [["La", "2i", 0.0809, 0.3337, 0.1558], ["La", "2i", 0.2377, 0.7152, 0.3517], ["La", "2i", 0.3226, 0.2631, 0.8615], ["La", "2i", 0.3692, 0.8671, 0.6394], ["Si", "2i", 0.1625, 0.8141, 0.0885], ["Si", "2i", 0.1634, 0.1942, 0.4118], ["Si", "2i", 0.2268, 0.3956, 0.6068], ["Si", "2i", 0.4302, 0.7844, 0.8962], ["O", "2i", 0.0037, 0.3266, 0.9517], ["O", "2i", 0.0182, 0.8663, 0.6546], ["O", "2i", 0.0608, 0.9817, 0.1499], ["O", "2i", 0.0766, 0.4155, 0.7086], ["O", "2i", 0.0926, 0.2832, 0.5242], ["O", "2i", 0.2937, 0.6384, 0.8385], ["O", "2i", 0.2974, 0.3521, 0.3363], ["O", "2i", 0.2995, 0.9035, 0.9827], ["O", "2i", 0.3035, 0.5971, 0.5423], ["O", "2i", 0.3085, 0.67, 0.1655], ["O", "2i", 0.3072, 0.0053, 0.447], ["O", "2i", 0.3804, 0.3151, 0.045], ["O", "2i", 0.4026, 0.2505, 0.6531], ["O", "2i", 0.4886, 0.9621, 0.8039]], "relaxed_in": "r²SCAN", "starting_structure": "a measured one from the Crystallography Open Database"}, "values": {"host_band_gap_eV": 8.55, "stable_charges": [1, -1], "transition_levels": [{"charges": "+1/-1", "above_valence_band_eV": 5.55, "below_conduction_band_eV": 2.98}]}, "ground_state": {"method": "r²SCAN", "program": "our DFT code", "energy_above_hull_meV_per_atom": 0, "magnetic_order": "none"}, "notes_on_the_results": {"notes": ["With r²SCAN, VASP also relaxed the states that are stable or nearly so in a larger supercell, of 176 atoms whose images lie 13.8 Å apart, and corrected them likewise. That changed their energies by −0.02 eV at +1, −0.01 eV at 0 and −0.01 eV at −1. DD-RSH-CAM wasn't run in that cell, and its energies at those charges are given the same changes.", "As the Fermi level rises through the gap, the defect's charge goes from +1 to −1. (+1/−1) lies 5.55 eV above the valence-band top and 2.98 eV below the conduction-band bottom. It takes more than one electron at once (negative U), and there the charge 0 lies 1.26 eV higher.", "Counting from the valence-band top, the study from r²SCAN's energies, in HSE06's gap of 6.8 eV, has (+1/−1) at 4.21 eV. That puts (+1/−1) 2.63 eV below HSE06's conduction-band bottom.", "At a charge of +1, it has 1 O at 0.98 Å. At a charge of −1, it has 1 Si at 2.02 Å, 4 O at 2.30 to 2.42 Å and 3 La at 2.31 to 2.62 Å.", "The defect's own relaxation in DD-RSH-CAM gained 0.14 eV at +1, 0.08 eV at 0 and 0.07 eV at −1.", "From H₂ gas at 1000 K and 1 bar, whatever else that would form, H⁺ costs −3.94 eV with the Fermi level at the valence-band top.", "Much of the conduction-band bottom lies on La, whose 4f levels r²SCAN misplaces, so the defect's levels are less sure than usual."]}, "run_times": {"this_property": ["Our DFT code, r²SCAN DFPT permittivity and Born charges with their ground state (44 atoms, 16 k-points, further k-points of its own for the field's response): 4 s on one H100 GPU.", "Our DFT code, RPA@r²SCAN dielectric matrix at one q-point with its ground state (44 atoms, 2 k-points, 2,428 empty bands, 100 eV screening cutoff): 2.8 min on 16 vCPUs (AMD EPYC).", "Our DFT code, DD-RSH-CAM single point (44 atoms, 12 k-points): 10 min on 16 vCPUs (Intel Xeon).", "Our DFT code, DD-RSH-CAM's screened stand-in single point with band energies (44 atoms, 12 k-points, bands at 8 k-points): 11 min on 16 vCPUs (AMD EPYC).", "Our DFT code, r²SCAN single point (44 atoms, 16 k-points): 25 s on 4 vCPUs (Intel Xeon 6975P-C).", "Our DFT code, HSE06 single point with band energies (44 atoms, 12 k-points, bands at 8 k-points): 15 min on 16 vCPUs (AMD EPYC).", "Our DFT code, r²SCAN single point with band energies (44 atoms, 36 k-points, bands at 4 k-points): 16 s on 16 vCPUs (AMD EPYC).", "Our DFT code, r²SCAN DFPT Γ-point phonons, permittivity and Born charges with their ground state (44 atoms, 16 k-points, further k-points of its own for the field's response): 1.8 min on 16 vCPUs (AMD EPYC).", "pydefect, finite-size charge corrections, 46 runs: 2 to 4 s each on 4 vCPUs, summing to 1.7 min.", "Its runs, timed or not, include those on the perfect crystal, and the semilocal search for the defect's structures."]}}